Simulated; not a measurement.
{"title": "F₂ breaking the Ge–Si dimer bond of (*Ge)(*Si)(*SiF)GeF, on Si₀.₅Ge₀.₅(100)-(2×1), with one F on each dimer atom, at site 5", "sort": "cleavage of a dimer bond", "process": "chemical etching, by neutral molecules or atoms in a vacuum, with no ions, light or solvent", "equation": "(*Ge)(*Si)(*SiF)GeF + F₂(g) → (*Ge)(*Si)GeF₂ + *SiF₂", "notation": "A star marks an atom that is bound to the rest of the solid, a dot a dangling bond, and (g) one molecule or atom in the gas.", "surface": "Si₀.₅Ge₀.₅(100)-(2×1), with one F on each dimer atom. It was made from the H-ended face, with F in place of each H.", "molecules": ["F₂, fluorine"], "series": [{"series": "A molecule breaks one of a surface atom's bonds (the proton's relay: none; the surface: Si₀.₅Ge₀.₅(100)-(2×1), with one F on each dimer atom; the site: 5; the bond: to *SiF (a dimer bond); the atom's end groups: F; the atom's bonds to the solid: 3)", "what_changes": "the etchant", "here": "F₂"}, {"series": "A molecule breaks one of a surface atom's bonds (the etchant: F₂; the proton's relay: none; the surface: Si₀.₅Ge₀.₅(100)-(2×1), with one F on each dimer atom; the site: 5; the atom's end groups: F; the atom's bonds to the solid: 3; the kind of bond: one to the solid)", "what_changes": "the bond", "here": "to *SiF (a dimer bond)"}, {"series": "A molecule breaks one of a surface atom's bonds (the etchant: F₂; the proton's relay: none; the atom's end groups: F; the atom's bonds to the solid: 3; the kind of bond: one to the solid)", "what_changes": "the surface and its site, and where an atom has unlike bonds the one that breaks", "here": "Si₀.₅Ge₀.₅(100)-(2×1), with one F on each dimer atom; site 5; (*Ge)(*Si)(*SiF)GeF; bond to *SiF (a dimer bond)"}, {"series": "A molecule breaks one of a surface atom's bonds (the etchant: F₂; the proton's relay: none; the surface: Si₀.₅Ge₀.₅(100)-(2×1), with one F on each dimer atom; the site: 5; the atom's end groups at first: F; the kind of bond: one to the solid; the earlier steps' gas: F₂)", "what_changes": "the number of earlier steps on that atom, and where an atom has unlike bonds the one that breaks", "here": "0, (*Ge)(*Si)(*SiF)GeF, bond to *SiF (a dimer bond)"}, {"series": "A molecule breaks one of a surface atom's bonds (the etchant: X₂; the proton's relay: none; the surface: Si₀.₅Ge₀.₅(100)-(2×1), with one X on each dimer atom; the site: atom 54, (*Ge)(*Si)(*SiX)GeX; the bond: to *SiX (a dimer bond); the atom's end groups: X; the atom's bonds to the solid: 3)", "what_changes": "the halogen X", "here": "F"}], "method": {"slab": "The slab was cut from the bulk crystal, with 7 atomic layers and an H-capped back. The lowest 2 layers and their H are held. For this record DFT relaxed all but the 32 held atoms of the slab's 80 (Ge₂₈Si₂₈H₁₆F₈), in a periodic cell of 11.07 by 11.07 Å at 90° (1.22 nm²) that is 25 Å high. The cell's sides and the held atoms' places were set beforehand, with our DFT code, another plane-wave PAW code.", "dft": "Plane-wave PAW DFT in VASP 6.6.1, with a cutoff of 500 eV, a 2×2 mesh of k-points shifted from Γ by 0.5 and 0.5 of a step, Gaussian smearing of 0.01 eV and a dipole correction. Each gas is one molecule in a box, at the same cutoff. The PAW datasets are VASP's F_GW_new, Ge_GW, Ge_d, H_GW and Si, whose projectors are applied in real space on slabs. Of an element's two, the one with the d shell as valence is for its atoms in the bonds that the search named, those that leave, those bound to N, O or F before the step, and a gas's. Structures were converged on r²SCAN+rVV10's own forces, to 0.03 eV/Å unless a doubt says otherwise, by our optimiser, in which a learned potential only chooses the next point. Each energy is then a single point from a fresh start, with its total moment held at a whole number. Where a closed shell on a slab had orbitals that polarise easily, or a narrow gap, a start with opposed moments was tried too, and a triplet if that won, if the gap was narrow or, in r²SCAN+rVV10, if one atom had filled and empty levels close together. A molecule with a small gap was tried at other total moments. Other methods began from r²SCAN+rVV10's moments, and on a slab kept an open shell's total. The lowest state is given, and that search can miss a lower one. The values in HSE06-D3(BJ), rev-vdW-DF2 and RPBE are such single points on r²SCAN+rVV10's structures, and not those methods' own minima or saddles. RPBE has no dispersion term, so can put a state that dispersion binds, as it does a large adsorbed molecule, far too high. Short launches in RPBE start each run, seed its spins, and print the charges of r²SCAN+rVV10's orbitals, which they then hold still. Their energies and forces, of which VASP can warn, aren't used. HSE06's exact exchange is on VASP's coarser grid (PRECFOCK = Fast), which by an estimate puts about 1% of such cases off by 0.02 to 0.05 eV, or over 10% of a small value.", "search": "Paths were searched with the potential PET-MAD (PET-MAD-S 1.6, learned from r²SCAN without spin), with D3(BJ) added. From 1 choice of reacting atoms it relaxed 80 poses with the bonds half made, tried to climb from 16 of them to saddles, and drove the bonds from 26 other starts, and found 2 paths, repeats included. One of the lowest paths was then tried in DFT. A path, or another reaction altogether, may exist. Beside those counts, a second search from 32 new starts, with another learned potential, offered DFT no further path. Paths that begin after some other reaction were refused. That was so for 10 of the first search's tries, so another reaction may come first. Products with no other broken bond were also sought from every side of the bond. DFT also relaxed an adsorbed form that an earlier search had met on this surface, for this step or another. That gave the adsorbed complex. In a further try DFT led the etchant to the bond along 1 open line, which PET-MAD had helped to choose. On a line, one of the etchant's atoms was held near points 0.2 Å apart while the rest relaxed roughly, and was then let go. Saddles were sought freely from the humps of any line that ended as asked. Of 1 start, none gave the step's new bonds with no other change, and 1 took the etchant to another atom or bond.", "zero_point_terms": "They are harmonic, from the vibrations of 10 atoms at and around the reacting bonds, with all the others held. DFT's are from central differences of 0.03 Å, which soften the turning of an X–H, so that a free H₂'s or HF's reads up to about 200i cm⁻¹. "}, "known_errors": ["Where 17 saddles from the same search were set against experiments, mostly for small molecules on silicon and metals, r²SCAN+rVV10's energy from the gas was off by 0.38 eV on average (70% of their mean size), and too low in 16. Against seven measured activation energies of eliminations from silanes, halodisilanes and germanes in the gas, r²SCAN+rVV10 with zero-point terms was off by 0.18 eV on average (8%), and missed our mark on the changes between like reactions (0.28 eV off, or about 100% of their mean size). On those molecules ωB97M-V (7%) and CCSD(T) (5%) met our marks. The highest step of one atom's removal didn't predict the measured activation energies of eight whole etches of Si and SiO₂, and missed our mark. Three of those, all by halogens or their atoms, had a stage for which no path to a stable product was found, and the other five were off by 0.8 eV on average (about 80%). These checks, and any counts of repeated searches, are from calculations in our DFT code, another code. The quickest 26 of 28 steps that were searched afresh in both codes had the same sort of outcome, though in one a search found only a part of the path. Their r²SCAN+rVV10 barriers and other energies differed by a mean 0.018 eV (under 2%), and by at most 0.05 eV but for two reaction energies (0.13 and 0.28 eV), whose searches probably found different products. The other 2 weren't compared.", "In a random 44 steps with a whole barrier, a harder search from another seed moved that by a mean 0.04 eV (3%), and lowered no highest saddle by over 0.05 eV, but in two it found only a barrier 0.3 or 0.5 eV (5 or 48%) higher. Of eight with a partial or stray path, it lowered one by 1.05 eV (75% of those barriers' mean). Of 11 with no barrier, it gave a saddle in one. ", "Energies are electronic ones, extrapolated to no smearing, with no zero-point, thermal or entropy terms and no spin–orbit coupling. They hold for this slab and coverage, and the slab's size wasn't varied for this case."], "doubts": ["In this step both of the molecule's halves form new bonds. A step in which one atom is taken and the rest escapes as a radical wasn't searched, and may be easier.", "The alloy is one random arrangement, with each layer half Ge and every dimer Si–Ge, whereas Ge gathers at a real face."], "reacting_bonds": {"mechanism_searched": "The reacting Ge atom gains F, and the Si atom from which it parts gains F.", "where_the_product's_search_began": "directly", "bonds_to_form": ["Ge54–F81", "Si55–F82"], "bonds_to_break": ["F81–F82", "Ge54–Si55"]}, "outcome": "No path for this step was found, so the barrier is unknown. The search ended thus: “A fragment took another site first.” The product is the lowest that a separate search with the potential found, relaxed by DFT.", "values": [{"quantity": "barrier", "definition": "No path was found.", "eV": null}, {"quantity": "adsorption energy", "definition": "The energy of the adsorbed complex less that of the reactants apart. It's negative where the gas binds, before it reacts. Only places near the reacting sites were searched.", "eV": {"r²SCAN+rVV10": -0.29, "HSE06-D3(BJ)": -0.06, "rev-vdW-DF2": -0.23, "RPBE": 0.13}, "agreement": "The slab's 3 methods with dispersion agree on the sign, and span 0.23 eV, or 79% of r²SCAN+rVV10's value. RPBE, without dispersion, has the opposite sign to r²SCAN+rVV10.", "zero_point_term_to_add_eV": {"r²SCAN+rVV10": 0.02}}, {"quantity": "reaction energy", "definition": "The energy of the surface after the step less that of the reactants apart. It's negative where the step releases energy.", "eV": {"r²SCAN+rVV10": -7.74, "HSE06-D3(BJ)": -7.45, "rev-vdW-DF2": -7.26, "RPBE": -6.58}, "agreement": "The slab's 3 methods with dispersion agree on the sign, and span 0.48 eV, or 6% of r²SCAN+rVV10's value. RPBE, without dispersion, has the same sign as r²SCAN+rVV10.", "zero_point_term_to_add_eV": {"r²SCAN+rVV10": 0.06}}], "states": {"about": "All of these are r²SCAN+rVV10's, unless a key names another method. An atom's number is its place in the cell, and a bonded neighbour is any atom within about 1.3 times the sum of the covalent radii, which at a saddle can be a mere contact. Energies count from the surface before the step, with any arriving gas far away. A slab's gap and edges are those of the whole thin slab at its k-points, surface states and underside included, so they aren't the material's own. Those points omit Γ, so they can overstate even the slab's gap, and serve only to compare states. Where a molecule has no bound empty level, its LUMO is a state of its box. The dipole is the whole cell's, and is positive where its positive end is on top. Bader's charges are left out where their basins were doubtful, and on a slab with covalent bonds between like atoms, where their signs can mislead. Hirshfeld's are on another scale, and are usually several times smaller. ", "in_order": [{"state": "the surface before the step", "is": "a minimum", "lengths_Å": {"Ge54–Si55": 2.47}, "bonded_neighbours_Å": {"Ge54": "F78 1.75, Si43 2.40, Si55 2.47, Ge46 2.44", "Si55": "F79 1.60, Si47 2.35, Si48 2.36, Ge54 2.47"}, "hirshfeld_charges_e": {"Ge54": 0.19, "Si55": 0.21}, "gap_eV": {"r²SCAN+rVV10": 1.41, "HSE06-D3(BJ)": 1.82}, "band_edges_from_the_vacuum_eV": {"r²SCAN+rVV10": {"highest_filled": -7.05, "lowest_empty": -5.64}, "HSE06-D3(BJ)": {"highest_filled": -7.38, "lowest_empty": -5.55}}, "dipole_e_Å": -1.4}, {"state": "the arriving gas", "is": "a molecule of F₂", "lengths_Å": {"F81–F82": 1.4}, "bonded_neighbours_Å": {"F81": "F82 1.40", "F82": "F81 1.40"}, "hirshfeld_charges_e": {"F81": 0.0, "F82": 0.0}, "homo_lumo_gap_eV": {"r²SCAN+rVV10": 4.66, "HSE06-D3(BJ)": 7.13}}, {"state": "the adsorbed complex", "is": "a minimum off the path, the lowest that was found with the gas whole, which may lie at another site", "energy_eV": -0.29, "lengths_Å": {"F81–F82": 1.42, "F81–F78": 2.38, "F82–F80": 2.39}, "bonded_neighbours_Å": {"F78": "Ge54 1.76", "F80": "Ge56 1.76", "F81": "F82 1.42", "F82": "F81 1.42"}, "hirshfeld_charges_e": {"F78": -0.22, "F80": -0.22, "F81": 0.01, "F82": 0.01}, "gap_eV": {"r²SCAN+rVV10": 0.98, "HSE06-D3(BJ)": 1.82}, "dipole_e_Å": -1.39}, {"state": "the surface after the step", "is": "a minimum", "energy_eV": -7.74, "lengths_Å": {"Ge54–F81": 1.72, "Si55–F82": 1.59, "F81–F82": 2.65, "Ge54–Si55": 4.18}, "bonded_neighbours_Å": {"Ge54": "F81 1.72, F78 1.78, Si43 2.40, Ge46 2.43", "Si55": "F82 1.59, F79 1.59, Si47 2.34, Si48 2.34", "F81": "Ge54 1.72", "F82": "Si55 1.59"}, "hirshfeld_charges_e": {"Ge54": 0.36, "Si55": 0.34, "F81": -0.21, "F82": -0.16}, "gap_eV": {"r²SCAN+rVV10": 1.49, "HSE06-D3(BJ)": 1.91}, "band_edges_from_the_vacuum_eV": {"r²SCAN+rVV10": {"highest_filled": -7.05, "lowest_empty": -5.56}, "HSE06-D3(BJ)": {"highest_filled": -7.36, "lowest_empty": -5.45}}, "dipole_e_Å": -1.42}]}, "structures": {"about": "Positions in Å of the reacting groups and the atoms that hold them, with the vacuum along +z. The minima and saddles are r²SCAN+rVV10's. The slab is periodic in its plane, so two bonded atoms may be printed a cell apart.", "the surface before the step": "Si43 4.11 9.76 13.85; Ge46 1.30 6.95 13.96; Si47 -1.30 9.65 13.94; Si48 1.42 12.37 13.83; Ge54 2.25 8.88 15.09; Si55 0.49 10.61 15.10; F78 2.72 8.51 16.73; F79 0.14 11.04 16.59", "the surface after the step": "Si43 4.17 9.80 13.83; Ge46 1.27 6.91 13.96; Si47 -1.36 9.65 13.91; Si48 1.42 12.42 13.80; Ge54 2.94 8.21 15.15; Si55 -0.03 11.15 15.12; F78 4.20 6.97 15.34; F79 -1.01 12.16 15.86; F81 2.68 8.58 16.81; F82 0.82 10.37 16.22"}, "run_times": ["r²SCAN+rVV10 relaxation in VASP, with the learned potential PET-MAD choosing the steps (80 atoms): 667 s on 16 vCPUs (AMD EPYC).", "r²SCAN+rVV10 single point in VASP, after a rough start in RPBE, 11 runs (80 to 82 atoms): 246 to 552 s each on 32 vCPUs (AMD EPYC, Intel Xeon).", "search for the step's paths with the learned potential PET-MAD and D3(BJ), 2 runs (82 atoms): 571 to 4,322 s each on 16 vCPUs (AMD EPYC, Intel Xeon).", "starts for a second search with the learned potential PET-MAD and D3(BJ), 2 runs (82 atoms): 276 to 293 s each on 8 vCPUs (AMD EPYC).", "searches for saddles and their ends with a learned potential, and not DFT, 2 runs (82 atoms): 81 to 149 s each on one shared H100.", "r²SCAN+rVV10 relaxation in VASP, with the learned potential PET-MAD choosing the steps, 7 runs (80 to 82 atoms): 445 to 1,399 s each on 32 vCPUs (AMD EPYC, Intel Xeon).", "r²SCAN+rVV10 relaxation of a molecule in VASP, with the learned potential PET-MAD choosing the steps (2 atoms): 123 s on 8 vCPUs (AMD EPYC).", "r²SCAN+rVV10 single point of a molecule in VASP, after a rough start in RPBE (2 atoms): 95 s on 8 vCPUs (AMD EPYC).", "r²SCAN+rVV10 search for saddles and their ends in VASP, with the learned potential PET-MAD choosing the steps, 2 runs (82 atoms): 33,681 to 40,908 s each on 32 vCPUs (AMD EPYC, Intel Xeon).", "search for the lowest product with the learned potential PET-MAD and D3(BJ) (82 atoms): 182 s on 16 vCPUs (Intel Xeon).", "rev-vdW-DF2 single point of a molecule in VASP, after a rough start in RPBE (2 atoms): 82 s on 8 vCPUs (AMD EPYC).", "RPBE single point of a molecule in VASP, after a rough start in RPBE (2 atoms): 48 s on 8 vCPUs (AMD EPYC).", "HSE06-D3(BJ) single point of a molecule in VASP, after a rough start in RPBE (2 atoms): 30 s on 8 vCPUs (AMD EPYC).", "rev-vdW-DF2 single point in VASP, after a rough start in RPBE, 5 runs (80 to 82 atoms): 208 to 339 s each on 16 vCPUs (AMD EPYC, Intel Xeon).", "RPBE single point in VASP, after a rough start in RPBE, 5 runs (80 to 82 atoms): 196 to 606 s each on 16 vCPUs (AMD EPYC).", "HSE06-D3(BJ) single point in VASP, after a rough start in RPBE, 5 runs (80 to 82 atoms): 992 to 2,033 s each on 32 vCPUs (AMD EPYC).", "r²SCAN+rVV10 force constants by finite differences in VASP, 5 runs (80 to 82 atoms): 4,706 to 7,265 s each on 32 vCPUs (AMD EPYC, Intel Xeon).", "r²SCAN+rVV10 force constants by finite differences in VASP (2 atoms): 323 s on 8 vCPUs (AMD EPYC).", "search for open lines to the bond with the learned potential PET-MAD and D3(BJ) (82 atoms): 629 s on 16 vCPUs (AMD EPYC).", "r²SCAN+rVV10 search for a direct attack in VASP, with the learned potential PET-MAD choosing the steps (82 atoms): 14,955 s on 32 vCPUs (AMD EPYC).", "search for an intact product with the learned potential PET-MAD and D3(BJ) (82 atoms): 236 s on 16 vCPUs (Intel Xeon)."]}